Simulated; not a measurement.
{"formula": "SrAl4S7", "space_group": "Pmn2_1", "property": "Raman spectrum", "method": {"name": "harmonic modes at Γ, from force constants, Born charges and Raman tensors by perturbation theory in r²SCAN, with Placzek's formula for a powder's areas at 532 nm and 300 K, off resonance", "program": "The DFT code, with our own scripts for the modes, their symmetries and their areas", "known_error": "In our tests on 40 insulators, half of 110 measured Raman lines were met within 1.4%, and nine in ten within 7%; the line of largest area was the one that is measured strongest in 8 of 10 crystals (whose spectra we took from memory), and no efficiency was set against a measured one."}, "notes": ["Strongest means of largest area. Widths aren't calculated, and a narrow line may stand taller.", "Only a few kinds of bond are examined in naming a mode's motion, so it may also stretch others.", "Polar modes are given at their transverse frequencies, with only the Raman area that is scattered within about 15 cm⁻¹ of those. Their longitudinal and oblique waves scatter at other frequencies, and are left out of the lines, the total and the shares.", "Stability away from Γ wasn't calculated.", "The remaining notes are on the crystal's structure and ground state.", "The gap in r²SCAN is typically 20 to 30% too narrow, by our tests."], "structure": {"cell": {"a": 14.989, "b": 6.253, "c": 5.93}, "sites": [["Sr", "2a", 0, 0.1087, 0], ["Al", "4b", 0.1196, 0.662, 0.3215], ["Al", "4b", 0.248, 0.1774, 0.3348], ["S", "2a", 0, 0.8427, 0.4415], ["S", "4b", 0.1164, 0.3177, 0.4188], ["S", "4b", 0.1196, 0.7047, 0.9458], ["S", "4b", 0.248, 0.826, 0.4465]], "relaxed_in": "r²SCAN", "starting_structure": "a calculated one from the Alexandria database"}, "values": {"lines_allowed_by_symmetry": 69, "strongest_line_cm-1": 261, "strongest_line_percent_of_area": 40, "strongest_line_efficiency_1e-9_per_cm_per_sr": 410, "total_efficiency_1e-9_per_cm_per_sr": 1000, "lines": [{"frequency_cm-1": 41, "symmetry": "B1", "area_percent_of_strongest": null, "kinetic_energy_and_motion": "S 45%, Sr 34%, Al 21%"}, {"frequency_cm-1": 44, "symmetry": "A2", "area_percent_of_strongest": null, "kinetic_energy_and_motion": "S 56%, Al 26%, Sr 18%"}, {"frequency_cm-1": 45, "symmetry": "B2", "area_percent_of_strongest": null, "kinetic_energy_and_motion": "Sr 93%"}, {"frequency_cm-1": 49, "symmetry": "A1", "area_percent_of_strongest": null, "kinetic_energy_and_motion": "Sr 78%"}, {"frequency_cm-1": 63, "symmetry": "A1", "area_percent_of_strongest": 23, "kinetic_energy_and_motion": "Sr 69%, S 22%"}, {"frequency_cm-1": 66, "symmetry": "A2", "area_percent_of_strongest": "<1", "kinetic_energy_and_motion": "Sr 49%, S 38%"}, {"frequency_cm-1": 78, "symmetry": "B2", "area_percent_of_strongest": "<1", "kinetic_energy_and_motion": "Sr 61%, S 24%"}, {"frequency_cm-1": 83, "symmetry": "B1", "area_percent_of_strongest": "<1", "kinetic_energy_and_motion": "S 43%, Sr 35%, Al 22%"}, {"frequency_cm-1": 105, "symmetry": "A2", "area_percent_of_strongest": 4, "kinetic_energy_and_motion": "S 72%, Al 19%"}, {"frequency_cm-1": 106, "symmetry": "B2", "area_percent_of_strongest": "<1", "kinetic_energy_and_motion": "S 68%, Al 31%"}, {"frequency_cm-1": 111, "symmetry": "A1", "area_percent_of_strongest": 4, "kinetic_energy_and_motion": "S 64%, Al 21%, Sr 15%"}, {"frequency_cm-1": 113, "symmetry": "B2", "area_percent_of_strongest": "<1", "kinetic_energy_and_motion": "S 63%, Al 25%"}, {"frequency_cm-1": 115, "symmetry": "A2", "area_percent_of_strongest": 1, "kinetic_energy_and_motion": "S 56%, Al 28%, Sr 16%"}, {"frequency_cm-1": 120, "symmetry": "B1", "area_percent_of_strongest": "<1", "kinetic_energy_and_motion": "S 86%"}, {"frequency_cm-1": 132, "symmetry": "B2", "area_percent_of_strongest": "<1", "kinetic_energy_and_motion": "S 92%"}, {"frequency_cm-1": 137, "symmetry": "A1", "area_percent_of_strongest": 16, "kinetic_energy_and_motion": "S 78%"}, {"frequency_cm-1": 141, "symmetry": "A2", "area_percent_of_strongest": "<1", "kinetic_energy_and_motion": "S 75%, Al 20%"}, {"frequency_cm-1": 142, "symmetry": "A1", "area_percent_of_strongest": 8, "kinetic_energy_and_motion": "S 75%, Al 22%"}, {"frequency_cm-1": 144, "symmetry": "B1", "area_percent_of_strongest": 2, "kinetic_energy_and_motion": "S 65%, Al 35%"}, {"frequency_cm-1": 156, "symmetry": "A2", "area_percent_of_strongest": 3, "kinetic_energy_and_motion": "S 64%, Al 34%"}, {"frequency_cm-1": 159, "symmetry": "A1", "area_percent_of_strongest": 1, "kinetic_energy_and_motion": "S 82%, Al 17%"}, {"frequency_cm-1": 169, "symmetry": "B1", "area_percent_of_strongest": "<1", "kinetic_energy_and_motion": "S 90%"}, {"frequency_cm-1": 172, "symmetry": "B2", "area_percent_of_strongest": 1, "kinetic_energy_and_motion": "S 85%"}, {"frequency_cm-1": 174, "symmetry": "A1", "area_percent_of_strongest": 9, "kinetic_energy_and_motion": "S 73%, Al 26%"}, {"frequency_cm-1": 180, "symmetry": "A2", "area_percent_of_strongest": "<1", "kinetic_energy_and_motion": "S 72%, Al 28%"}, {"frequency_cm-1": 183, "symmetry": "B2", "area_percent_of_strongest": "<1", "kinetic_energy_and_motion": "S 77%, Al 20%"}, {"frequency_cm-1": 184, "symmetry": "B1", "area_percent_of_strongest": "<1", "kinetic_energy_and_motion": "S 58%, Al 42%"}, {"frequency_cm-1": 196, "symmetry": "A2", "area_percent_of_strongest": "<1", "kinetic_energy_and_motion": "S 51%, Al 49%"}, {"frequency_cm-1": 197, "symmetry": "A1", "area_percent_of_strongest": 1, "kinetic_energy_and_motion": "S 68%, Al 32%"}, {"frequency_cm-1": 202, "symmetry": "B2", "area_percent_of_strongest": 2, "kinetic_energy_and_motion": "S 84%, Al 15%"}, {"frequency_cm-1": 205, "symmetry": "A1", "area_percent_of_strongest": 7, "kinetic_energy_and_motion": "S 73%, Al 26%"}, {"frequency_cm-1": 212, "symmetry": "B1", "area_percent_of_strongest": 1, "kinetic_energy_and_motion": "S 66%, Al 34%"}, {"frequency_cm-1": 214, "symmetry": "B2", "area_percent_of_strongest": "<1", "kinetic_energy_and_motion": "S 75%, Al 24%"}, {"frequency_cm-1": 218, "symmetry": "B1", "area_percent_of_strongest": "<1", "kinetic_energy_and_motion": "S 61%, Al 38%"}, {"frequency_cm-1": 229, "symmetry": "A1", "area_percent_of_strongest": 18, "kinetic_energy_and_motion": "S 66%, Al 34%"}, {"frequency_cm-1": 230, "symmetry": "A2", "area_percent_of_strongest": 4, "kinetic_energy_and_motion": "S 68%, Al 32%"}, {"frequency_cm-1": 235, "symmetry": "B2", "area_percent_of_strongest": "<1", "kinetic_energy_and_motion": "S 55%, Al 45%"}, {"frequency_cm-1": 254, "symmetry": "A2", "area_percent_of_strongest": "<1", "kinetic_energy_and_motion": "S 83%, Al 16%"}, {"frequency_cm-1": 261, "symmetry": "A1", "area_percent_of_strongest": 100, "kinetic_energy_and_motion": "S 82%, Al 18%"}, {"frequency_cm-1": 316, "symmetry": "B2", "area_percent_of_strongest": "<1", "kinetic_energy_and_motion": "S 83%, Al 17%"}, {"frequency_cm-1": 317, "symmetry": "B1", "area_percent_of_strongest": "<1", "kinetic_energy_and_motion": "S 81%, Al 19%"}, {"frequency_cm-1": 345, "symmetry": "B1", "area_percent_of_strongest": "<1", "kinetic_energy_and_motion": "S 89%"}, {"frequency_cm-1": 350, "symmetry": "B2", "area_percent_of_strongest": "<1", "kinetic_energy_and_motion": "S 92%"}, {"frequency_cm-1": 353, "symmetry": "A1", "area_percent_of_strongest": 6, "kinetic_energy_and_motion": "S 89%; stretches Al–S"}, {"frequency_cm-1": 361, "symmetry": "A2", "area_percent_of_strongest": "<1", "kinetic_energy_and_motion": "S 91%; stretches Al–S"}, {"frequency_cm-1": 396, "symmetry": "A2", "area_percent_of_strongest": "<1", "kinetic_energy_and_motion": "S 55%, Al 45%; stretches Al–S"}, {"frequency_cm-1": 396, "symmetry": "A1", "area_percent_of_strongest": 2, "kinetic_energy_and_motion": "S 55%, Al 45%; stretches Al–S"}, {"frequency_cm-1": 403, "symmetry": "B1", "area_percent_of_strongest": "<1", "kinetic_energy_and_motion": "S 50%, Al 50%; stretches Al–S"}, {"frequency_cm-1": 403, "symmetry": "B2", "area_percent_of_strongest": "<1", "kinetic_energy_and_motion": "Al 59%, S 41%; stretches Al–S"}, {"frequency_cm-1": 412, "symmetry": "A2", "area_percent_of_strongest": "<1", "kinetic_energy_and_motion": "Al 52%, S 48%; stretches Al–S"}, {"frequency_cm-1": 415, "symmetry": "A1", "area_percent_of_strongest": 7, "kinetic_energy_and_motion": "Al 51%, S 49%; stretches Al–S"}, {"frequency_cm-1": 417, "symmetry": "B1", "area_percent_of_strongest": "<1", "kinetic_energy_and_motion": "Al 57%, S 43%; stretches Al–S"}, {"frequency_cm-1": 421, "symmetry": "B2", "area_percent_of_strongest": "<1", "kinetic_energy_and_motion": "Al 56%, S 44%; stretches Al–S"}, {"frequency_cm-1": 422, "symmetry": "B1", "area_percent_of_strongest": "<1", "kinetic_energy_and_motion": "Al 57%, S 43%; stretches Al–S"}, {"frequency_cm-1": 423, "symmetry": "A2", "area_percent_of_strongest": "<1", "kinetic_energy_and_motion": "Al 50%, S 50%; stretches Al–S"}, {"frequency_cm-1": 432, "symmetry": "A1", "area_percent_of_strongest": 8, "kinetic_energy_and_motion": "Al 56%, S 44%; stretches Al–S"}, {"frequency_cm-1": 433, "symmetry": "B2", "area_percent_of_strongest": "<1", "kinetic_energy_and_motion": "Al 52%, S 48%; stretches Al–S"}, {"frequency_cm-1": 447, "symmetry": "B1", "area_percent_of_strongest": 2, "kinetic_energy_and_motion": "S 51%, Al 49%; stretches Al–S"}, {"frequency_cm-1": 451, "symmetry": "B2", "area_percent_of_strongest": "<1", "kinetic_energy_and_motion": "Al 63%, S 37%; stretches Al–S"}, {"frequency_cm-1": 454, "symmetry": "A1", "area_percent_of_strongest": 3, "kinetic_energy_and_motion": "Al 57%, S 43%; stretches Al–S"}, {"frequency_cm-1": 456, "symmetry": "A2", "area_percent_of_strongest": "<1", "kinetic_energy_and_motion": "Al 59%, S 41%; stretches Al–S"}, {"frequency_cm-1": 470, "symmetry": "A1", "area_percent_of_strongest": 2, "kinetic_energy_and_motion": "Al 64%, S 36%; stretches Al–S"}, {"frequency_cm-1": 473, "symmetry": "B1", "area_percent_of_strongest": "<1", "kinetic_energy_and_motion": "Al 57%, S 43%; stretches Al–S"}, {"frequency_cm-1": 478, "symmetry": "B2", "area_percent_of_strongest": "<1", "kinetic_energy_and_motion": "Al 65%, S 34%; stretches Al–S"}, {"frequency_cm-1": 490, "symmetry": "A2", "area_percent_of_strongest": 2, "kinetic_energy_and_motion": "Al 52%, S 48%; stretches Al–S"}, {"frequency_cm-1": 495, "symmetry": "A2", "area_percent_of_strongest": "<1", "kinetic_energy_and_motion": "Al 67%, S 33%; stretches Al–S"}, {"frequency_cm-1": 503, "symmetry": "A1", "area_percent_of_strongest": "<1", "kinetic_energy_and_motion": "Al 65%, S 35%; stretches Al–S"}, {"frequency_cm-1": 512, "symmetry": "B1", "area_percent_of_strongest": "<1", "kinetic_energy_and_motion": "Al 65%, S 35%; stretches Al–S"}, {"frequency_cm-1": 552, "symmetry": "B2", "area_percent_of_strongest": "<1", "kinetic_energy_and_motion": "Al 63%, S 37%; stretches Al–S"}], "optical_modes_by_where_symmetry_allows_them": {"Raman": "17A2", "Raman and infrared": "18A1 + 16B1 + 18B2"}, "mean_electronic_permittivity": 4.36}, "ground_state": {"method": "r²SCAN", "program": "dft", "energy_above_hull_meV_per_atom": 42, "magnetic_order": "none"}, "notes_on_the_results": {"notes": ["Its lines under 50 cm⁻¹ aren't counted among the strongest, in the shares or in the efficiencies. They lie close to the laser's own line, and their areas go nearly as the inverse square of an unsure frequency. As calculated, and in percent of the strongest line above 50 cm⁻¹, those areas are 5 at 41, under 1 at 44, under 1 at 45 and 11 at 49 cm⁻¹.", "In the vibration at 261 cm⁻¹, with the largest move of an atom taken as 0.1 Å, the first-order changes of length include +0.01 to +0.06 Å for Al–S (2.22 to 2.30 Å long, and changing most at 2.30) and −0.06 to −0.01 Å for Sr–S (3.10 to 3.71 Å long, and changing most at 3.11).", "For the three strongest lines above 50 cm⁻¹, the sites with at least 15% of the kinetic energy are: S2 (36%) and S3 (30%) in the A1 line at 261 cm⁻¹; Sr (69%) in the A1 line at 63 cm⁻¹; S1 (27%), S3 (18%), Al1 (18%), S4 (17%) and Al2 (16%) in the A1 line at 229 cm⁻¹. An element's sites are numbered in the structure's order."]}, "run_times": {"this_property": ["r²SCAN DFPT Γ-point phonons, permittivity and Born charges with their ground state (24 atoms, 18 k-points, further k-points of its own for the field's response): 56 s on 16 vCPUs (AMD EPYC).", "r²SCAN DFPT Raman tensors and χ⁽²⁾ with their ground state (24 atoms, 18 k-points, 32-point k-mesh for the density and further k-points of its own for the field's response): 5.9 min on 16 vCPUs (Intel Xeon).", "Together these used 1.8 vCPU-hours."]}}